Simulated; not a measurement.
{"film": "amorphous Ga–Zn oxide (Ga:Zn = 5:1)", "defect": "one added H", "method": "Plane-wave PAW DFT in VASP 6.6.1, with the potentials In_d, Ga_d_GW, Zn, O and H, at 450 eV, in a periodic amorphous cell of about 72 metal atoms, made self-consistent at the one k-point (¼, ¼, ¼). Each run begins with a rough one in PBEsol, which in a charged cell gives a BRMIX warning, as it starts from neutral atoms. Every run is a single point at a structure that r²SCAN relaxed in our DFT code, in a cell that a learned potential had quenched. A defect's structure is a minimum from a search about one site. It needn't be the lowest there, nor its charge the stable one. The cell has one defect for about 100 O, and a uniform background cancels any charge. Its O are matched to the perfect film's by the least movement, which also names any vacant site, and a distance from the defect is from the nearest of that site and its H. r²SCAN and LAK are meta-GGAs, and HSE06 is a screened hybrid. A shift is a core electron's binding energy, as XPS sees it, less its element's mean in the perfect cell. An initial-state shift has no hole, and is that of the depth of r²SCAN's 1s level, for the metals too. A shift with the hole comes from the cost in total energy of taking an electron from one atom's O 1s, In 3d, Ga 2p or Zn 2p shell and out of the cell, while the valence electrons relax, without spin, and the atoms and the other core electrons are held. That cost less the 1s level's depth is set against its mean over eight O, or two atoms of that metal, drawn at random from the perfect cell, and the difference is added to the initial-state shift. A defect's cell is aligned with the perfect one on the levels of the half of the atoms that lie furthest from the defect. The atoms described are any hydroxyl's O, the nearest metal to any H on metal and, where electrons are trapped, the nearby metal or pair of metals whose spheres gain most s electrons in r²SCAN. Beside an H, those must also match the metals that hold the electrons in our DFT code. If that leaves no O or no metal, the most changed one is added, which is that within 4 Å whose 1s level the defect moves most, up or down. In, Ga and Zn count as bonded to O within 2.65, 2.35 and 2.5 Å, and to H within 2.45, 2.2 and 2.25, and H to O within 1.3.", "film's_making": "The film is modelled by 8 cubic, periodic and stoichiometric cells of 174 atoms, with no surface and no hydrogen of their own. A learned potential cooled each from a melt, at 10 K/ps from 1,900 to 700 K, at no pressure. r²SCAN relaxed the cells to zero pressure, though a cube keeps a shear stress of about 1 GPa, and aged them: it put a vacancy (neutral, and +2) or a proton at each O, or a hydride beside each metal atom, relaxed, undid that and relaxed again, and kept any form that was over 0.04 eV lower with no O–O or metal–metal bond. A wider search can still find lower ones. A sputtered or ALD film isn't made so, and its structure may differ.", "known_errors": "An initial-state shift can have the wrong sign beside a defect: in our first 450 or so defects, r²SCAN's hole added 0.4 to 1.0 eV at a hydroxyl, and took 0.3 to 1.0 eV from a metal with trapped electrons, 0.2 ± 0.1 from a hydride's metal and 0.1 ± 0.2 from an O beside a vacancy. Beside a charged defect that was alone, with no free carriers, the shifts would be roughly 0.2 eV higher for each positive charge and lower for each negative one, which can be 100% of them, and that isn't added. The few drawn atoms leave the zero of the shifts with a hole unsure by about 0.04 eV, or 8% of a shift of 0.5 eV. In five defects' cells, a cutoff of 600 eV or four k-points moved r²SCAN's shifts by at most 0.01 eV, or 2% of their mean size. Between gases, such shifts were within about 5% of those of PySCF with all electrons, though each metal had only two or three gases. No larger cell was tried, and no second code has repeated a film.", "lab_check": "Against hydroxyls' measured O 1s shifts in eight crystalline hydroxides and oxyhydroxides, r²SCAN's were 14% (0.16 eV) off on average, mostly too small, which passes our bar of 25%. LAK's and HSE06's were 12% off. In amorphous InGaZnO₄, ZnGa₂O₄ and ZnAl₂O₄, seven separations of O 1s from a metal's line, less the same in that metal's own oxide, were 92% (0.23 eV) off in r²SCAN, which misses that bar, though the sources themselves scatter by 0.1 to 0.3 eV. The shifts of metal–metal bonds in GaSe and InSe had the right sign and were 33% too small, but are too few for a test. No shift at a vacancy or a hydride was checked.", "series": "XPS shifts: added H atoms in amorphous Ga–Zn oxide (Ga:Zn = 5:1)", "cell": {"name": "cell 1, site 136, from a search of the whole cell", "atoms_with_no_defect": "Ga60 Zn12 O102", "side_Å": 12.77, "film's_density_g/cm³": 5.2}, "charge": "−1", "hydrogen_is": "a hydroxyl", "atoms_within_4_Å_of_the_defect_or_described_below,_by_their_numbers_in_this_cell,_xyz_in_Å": "H 174: 0.00 0.00 0.00; O 133: -0.44 -0.67 0.55; O 93: -0.24 2.08 -1.14; Zn 68: -2.34 -0.73 -0.26; Ga 20: -0.83 0.06 2.36; Zn 60: 0.97 -2.30 0.55; O 136: -0.40 1.83 1.77; O 89: 2.37 1.09 0.24; O 171: -1.69 -0.25 -2.03; Ga 8: 1.30 2.21 1.13; O 121: 2.17 -1.65 -0.89; Ga 18: -1.74 1.59 -1.93; O 126: -2.75 0.09 1.61; Ga 4: 3.27 -0.53 0.08; O 156: 0.85 -0.14 3.27; O 81: -0.11 -3.58 -0.38; Ga 46: 1.71 -1.80 2.72; O 104: -3.04 2.21 -0.70; Ga 57: 0.93 3.23 -1.84; O 138: -3.00 -2.48 0.34; O 101: -1.64 -1.38 3.30; O 120: 1.40 3.72 0.05", "about_this_form": ["Unlike most, this form came from a search of the whole cell, and its H lies within 3.5 Å of the site.", "Its H is bonded as at charge +1, and metals nearby trap the two further electrons. Except in Ga-rich films with no In, such forms nearly always lie over their site's form at +1 in HSE06, even with the Fermi level at the conduction edge."], "atoms": [{"line": "O 1s of atom 133", "is": "a hydroxyl's O", "neighbours_(and_how_many_O_each_metal_has)": "Ga at 1.99 Å (5 O), Zn at 2.07 Å (5 O), Zn at 2.16 Å (3 O); H at 0.973 Å", "from_the_defect_Å": 0.97, "in_the_perfect_film": "Ga at 1.88 Å (5 O), Zn at 1.89 Å (4 O), Zn at 1.93 Å (4 O)", "moved_from_there_Å": 0.57, "initial-state_shift_in_r²SCAN_eV": 0.52, "of_which_the_change_from_the_perfect_film_eV": 1.3, "shift_with_the_hole_eV": {"r²SCAN": 0.97, "LAK": 1.04, "HSE06": 0.92}}, {"line": "Ga 2p of atom 46", "is": "a metal with a share of the trapped electrons", "neighbours": "O at 1.95, 1.97, 2.09 and 2.24 Å; nearest metal Zn at 2.34 Å", "from_the_defect_Å": 3.68, "in_the_perfect_film": "O at 1.81, 1.83, 1.88 and 1.89 Å; nearest metal Ga at 2.77 Å", "moved_from_there_Å": 0.41, "s_electrons_gained_in_r²SCAN": 0.14, "initial-state_shift_in_r²SCAN_eV": -0.6, "of_which_the_change_from_the_perfect_film_eV": -0.91, "shift_with_the_hole_eV": {"r²SCAN": -1.08, "LAK": -1.1, "HSE06": -1.19}}, {"line": "Zn 2p of atom 60", "is": "a metal with a share of the trapped electrons", "neighbours": "O at 1.91, 1.99 and 2.16 Å; nearest metal Ga at 2.34 Å", "from_the_defect_Å": 2.56, "in_the_perfect_film": "O at 1.89, 1.91, 1.93 and 2.24 Å; nearest metal Ga at 2.90 Å", "moved_from_there_Å": 0.48, "s_electrons_gained_in_r²SCAN": 0.11, "initial-state_shift_in_r²SCAN_eV": 0.0, "of_which_the_change_from_the_perfect_film_eV": 0.07, "shift_with_the_hole_eV": {"r²SCAN": -0.68, "LAK": -0.74, "HSE06": -0.78}}], "other_atoms_within_4_Å": {"columns": "the atom (and its neighbours), its distance from the defect in Å, its initial-state shift in r²SCAN, and the change in that from the perfect film, in eV", "rows": ["O 93 (Ga2) 2.38 -1.02 0.06", "Zn 68 (5 O, was 4 O) 2.47 0.18 0.08", "Ga 20 (5 O) 2.51 0.05 0.21", "O 136 (Ga3) 2.58 0.33 0.08", "O 89 (Ga3) 2.62 -0.50 -0.03", "O 171 (Ga2Zn) 2.65 0.19 -0.19", "Ga 8 (4 O) 2.80 -0.12 -0.09", "O 121 (Ga2Zn) 2.87 -0.67 -0.20", "Ga 18 (4 O) 3.05 -0.21 0.06", "O 126 (Ga3Zn) 3.19 -0.21 -0.12", "Ga 4 (4 O, was 5 O) 3.32 -0.68 -0.44", "O 156 (Ga3) 3.38 -0.48 -0.49", "O 81 (Ga2Zn) 3.60 -0.12 -0.10", "O 104 (Ga3) 3.82 0.39 0.10", "Ga 57 (5 O) 3.83 -0.39 0.01", "O 138 (Ga2Zn2, was Ga2Zn) 3.91 0.53 0.80", "O 101 (Ga3) 3.94 -0.20 -0.06", "O 120 (Ga3) 3.98 -0.13 0.08"]}, "initial-state_shifts_in_r²SCAN_of_the_cell's_101_O_other_than_a_hydroxyl's": {"mean_change_from_the_perfect_film_of_the_12_within_4_Å_eV": -0.01, "greatest_eV": {"here": 0.95, "at_the_same_sites_in_the_perfect_film": 0.94}, "number_over_+0.8_eV": {"here": 2, "at_the_same_sites_in_the_perfect_film": 3}}, "rough_addition_to_the_shifts_beside_the_defect_if_it_were_alone,_with_no_background_or_free_carriers,_as_a_point_charge_in_the_film's_calculated_static_permittivity_eV": -0.24, "mean_seconds_for_one_hole_on_16_vCPUs,_with_the_last_two_starting_from_r²SCAN's_orbitals": {"the start in PBEsol": 308, "r²SCAN": 323, "LAK": 298, "HSE06": 2712}, "run_times": ["r²SCAN ground state, with core levels and field gradients, in VASP, 2 runs (174 to 175 atoms): 505 to 551 s each on 16 vCPUs (AMD EPYC, Intel Xeon).", "single points with a core hole in r²SCAN, then LAK, then HSE06, in VASP, 3 runs (175 atoms): 3,088 to 4,665 s each on 16 vCPUs (Intel Xeon).", "LAK ground state, with core levels and field gradients, in VASP (175 atoms): 1,022 s on 16 vCPUs (AMD EPYC).", "HSE06 ground state, with core levels and field gradients, in VASP (175 atoms): 5,953 s on 16 vCPUs (AMD EPYC)."]}